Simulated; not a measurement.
{"formula": "CuV2Te4", "space_group": "Fd-3m", "property": "band gap", "method": {"name": "HSE06, without phonons or spin–orbit coupling", "program": "dft", "known_error": "In our tests HSE06 left no gap in two magnets that are measured to have one of about 1 eV or more."}, "notes": ["The calculation keeps the crystal's symmetry, so it could miss a gap that needs orbitals or charges to order, or atoms to pair.", "The remaining notes are on the crystal's structure and ground state.", "r²SCAN+rVV10 can give a metal moments that are too large, or that the real one lacks, and can choose the wrong order."], "caution": "The crystal's structure or ground state is in some doubt; see the notes after the results.", "values": {"band_gap_eV": 0.0}, "structure": {"origin_choice": 2, "cell": {"a": 11.178}, "sites": [["Cu", "8a", 0.125, 0.125, 0.125], ["V", "16d", 0.5, 0.5, 0.5], ["Te", "32e", 0.2547, 0.2547, 0.2547]], "relaxed_in": "r²SCAN+rVV10", "starting_structure": "a guess, made by putting other elements into another crystal's structure, and relaxing or resizing it with learned potentials"}, "ground_state": {"method": "r²SCAN+rVV10", "program": "dft", "energy_above_hull_meV_per_atom": 63, "band_gap_eV": 0.0, "band_gap_with_spin_orbit_eV": 0.0, "magnetic_order": "ferromagnetic"}, "notes_on_the_results": {"notes": ["Neither spin has a gap at the Fermi level in HSE06.", "The remaining notes are on the crystal's structure and ground state.", "A distortion to a lower symmetry strains the crystal by up to 2.3% and shifts atoms by up to 0.06 Å, which is averaged out in the structure that is given."]}, "run_times": {"this_property": ["HSE06 single point with band energies, 2 runs (14 atoms, 75 k-points, bands at 8 k-points, spin-polarised): 77 s to 2.3 min each on 32 vCPUs.", "PBEsol+U single point, 2 runs (14 atoms, 2×2×2 k-mesh, spin-polarised): 11 to 17 s each on 4 vCPUs (Intel Xeon).", "PBEsol+U search for the lowest filling of the orbitals (14 atoms, 2×2×2 k-mesh, spin-polarised, light settings): 2.7 min on 4 vCPUs (Intel Xeon).", "Together these used 2.1 vCPU-hours."]}}